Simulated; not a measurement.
{"material": "amorphous Si₇₉B₁₃Mg₈ oxynitride with 59% N", "nominal_atomic_percent": {"B": 5.34, "Mg": 3.29, "N": 34.74, "O": 24.14, "Si": 32.48}, "how_its_cells_were_made": "The learned potential PET-MAD-S 1.6 cooled 6 melts of about 100 atoms (starting temperature 4000 to 4200 K) at 110 to 120 K/ps, with its pressure corrected to DFT's, to 45% of their starting temperature, and then to 300 K in a few ps. VASP, in r²SCAN+rVV10 without spin, then relaxed each glass's atoms and volume at 0 K. Springs kept the hot anions from pairing. So fast a quench leaves more disorder than a real glass has, and the composition may really crystallise or unmix.", "cell": "Number 2 of 6. One cell's values scatter about the glass's.", "atoms_in_the_cell": {"B": 6, "Mg": 4, "N": 36, "O": 25, "Si": 33}, "structure": {"method": "A learned potential's quench, last relaxed in r²SCAN+rVV10 by our DFT code.", "cubic_cell_side_angstrom": 10.746, "positions_angstrom": {"B": [[7.86, 1.0, 2.83], [10.36, 0.3, 6.59], [1.35, 10.17, 3.16], [2.62, 9.28, 7.23], [2.33, 5.71, 4.21], [0.11, 5.64, 5.66]], "Mg": [[0.1, 3.04, 7.49], [2.58, 4.73, 9.24], [2.29, 7.77, 9.94], [10.51, 7.32, 3.01]], "N": [[10.65, 5.12, 6.98], [9.29, 6.0, 9.65], [10.21, 9.9, 5.69], [6.87, 6.93, 0.59], [1.01, 5.11, 4.59], [1.08, 6.2, 9.32], [6.38, 5.57, 9.02], [0.34, 10.47, 7.81], [3.78, 4.62, 7.52], [0.39, 6.17, 1.31], [8.93, 0.69, 3.83], [2.35, 2.65, 8.39], [8.47, 10.0, 8.55], [7.25, 0.02, 2.08], [5.76, 4.47, 5.36], [3.11, 4.84, 0.57], [4.63, 7.77, 9.5], [5.78, 9.69, 10.63], [10.02, 7.85, 7.75], [1.86, 3.8, 2.46], [1.33, 1.36, 10.64], [8.54, 3.45, 4.8], [2.52, 6.47, 2.95], [7.45, 2.48, 2.61], [5.21, 2.98, 8.94], [7.2, 7.81, 8.74], [4.62, 3.4, 2.89], [6.97, 1.07, 9.73], [3.93, 0.59, 9.61], [9.87, 1.59, 6.47], [3.58, 5.46, 4.85], [8.74, 8.29, 3.74], [9.78, 1.74, 9.16], [5.55, 10.12, 7.93], [5.39, 6.06, 2.92], [5.22, 1.74, 0.91]], "O": [[3.2, 10.28, 6.57], [0.27, 3.92, 10.39], [2.04, 9.3, 0.31], [7.75, 3.53, 9.8], [9.28, 2.15, 0.71], [2.9, 9.14, 8.56], [0.33, 2.39, 4.4], [1.73, 8.4, 6.66], [4.26, 8.33, 3.97], [6.23, 4.31, 1.03], [10.35, 10.18, 10.55], [10.01, 3.88, 2.66], [7.87, 5.95, 5.52], [4.53, 10.39, 2.36], [7.91, 5.26, 2.67], [5.04, 10.63, 5.0], [4.47, 1.79, 6.7], [0.29, 9.29, 3.35], [7.92, 8.36, 6.25], [7.41, 3.8, 7.27], [10.22, 6.81, 5.17], [1.15, 0.27, 2.11], [5.09, 6.85, 6.85], [2.47, 10.2, 3.93], [4.35, 7.85, 1.36]], "Si": [[10.72, 5.59, 10.54], [8.47, 3.78, 3.11], [9.95, 0.0, 9.04], [4.89, 4.76, 3.95], [5.33, 1.66, 9.96], [2.48, 1.41, 9.45], [4.52, 5.38, 6.27], [7.65, 6.47, 9.8], [5.51, 7.97, 0.24], [8.32, 2.06, 10.06], [0.23, 8.97, 6.89], [1.87, 5.45, 1.68], [4.09, 9.94, 3.85], [10.46, 6.27, 8.23], [4.12, 7.19, 2.84], [0.62, 3.75, 3.59], [10.65, 2.35, 10.56], [6.61, 5.71, 1.78], [6.62, 3.95, 8.7], [3.95, 2.98, 7.73], [3.36, 3.63, 1.75], [9.51, 9.77, 4.1], [5.68, 6.98, 8.35], [4.7, 0.18, 6.57], [5.78, 0.05, 1.41], [7.44, 4.38, 5.75], [6.88, 10.24, 9.11], [4.4, 9.64, 9.21], [1.04, 10.49, 0.57], [8.42, 8.48, 7.77], [8.58, 7.35, 5.12], [5.99, 2.92, 1.88], [9.52, 1.97, 4.9]]}}, "density": {"method": "The volume that VASP's r²SCAN+rVV10 gave after the learned potential's quench.", "known_error": "It was 4% from the measured density (root mean square) in 45 oxide glasses and dense films.", "g_per_cm3": 2.67}, "thermal_conductivity": {"method": "Calculated by the harmonic theory of Allen and Feldman, in r²SCAN+rVV10 without spin, by our plane-wave PAW DFT code. That relaxed the cell's atoms again at its volume, to 0.003 eV/Å, and found its force constants by perturbation theory, at 500 eV and Γ. They were interpolated to 4×4×4 wavevectors, with the long-ranged forces of the Born charges. A mode's diffusivity sums its couplings to the others by the heat flux, and we gave that sum's delta function a Gaussian's standard deviation of 1.7 meV, which is four spacings of the lower half of the modes. The modes have Bose–Einstein statistics, and the structure is frozen at every temperature. Anharmonicity, the long free paths of sound waves, any electrons' heat and a film's interfaces are left out.", "known_error": "It usually reads low, and it failed its check on films. For about 55 bulk oxide glasses at room temperature, it gave a median 0.8 of the measured value, and 0.65 to 1.1 for eight in ten. About a quarter of those were measured as diffusivities, which we multiplied by our own heat capacities. For 19 oxide and nitride films the median was 0.8 too, but that range was 0.5 to 1.6, and it predicted the changes between one laboratory's films no better than assuming none. In–Zn and In–Ga–Zn oxides read 0.45 to 0.75, and no oxide of Hf or Zr could be checked. Other temperatures are nearly unchecked, and the cold values can be much lower still, as Si₃N₄'s was at 100 K.", "at_300_k_w_per_m_k": 1.03, "along_x_y_and_z_at_300_k_w_per_m_k": [1.06, 1.01, 1.03], "by_temperature_w_per_m_k": {"100 K": 0.421, "150 K": 0.643, "200 K": 0.81, "250 K": 0.937, "300 K": 1.03, "400 K": 1.17, "500 K": 1.25, "600 K": 1.3}}, "dielectric_response": {"method": "Perturbation theory in r²SCAN+rVV10 by our DFT code, on a shifted 2×2×2 mesh, with the ions' part from the harmonic modes at Γ. One soft mode can dominate that part in a cell.", "known_error": "These weren't themselves checked against measurements. In 356 oxide cells both constants were a median 2% above those of a method in VASP, whose static constant erred by about 25% against measured oxides. That one was 1.6 to 1.8 times too high for five of nine films with much La or Zr, and only 0.4 to 0.6 of the four highest measured constants, those of Nb₂O₅, SrTa₂O₆, LaLuO₃ and a bismuth borate.", "electronic_dielectric_constant": 3.32, "static_dielectric_constant": 6.96, "mean_born_charges_e": {"B": 2.15, "Mg": 2.17, "N": -2.22, "O": -1.83, "Si": 3.15}}, "run_times": ["r²SCAN+rVV10 relaxation, perturbation theory with a field and Allen–Feldman sums in our DFT code (104 atoms): 470 s on 16 vCPUs (AMD EPYC)."]}